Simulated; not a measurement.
{"formula": "CuZrSnS4", "space_group": "Imma", "property": "Mössbauer parameters", "of": {"nucleus": "119Sn"}, "method": {"name": "r²SCAN", "program": "dft", "known_error": "In our tests its isomer shifts missed 27 measured ones by 0.12 mm/s on average, and its splittings were typically a quarter off, and too large for tin(II)."}, "notes": ["The parameters are for atoms at rest. Velocities are for the γ ray of 23.87 keV. The splitting has the sign of eQVzz, for the excited level's tabulated quadrupole moment Q of −132 mb (Stone, IAEA, INDC(NDS)-0833, 2021).", "The isomer shift is against CaSnO₃ or SnO₂, from the density at the nucleus by a straight line that is fitted to the measured shifts of 27 sites. How well it ranks similar crystals hasn't been tested.", "Spin–orbit coupling is left out, which can move the gradients at and beside Sn. In our tests it moved some heavy elements' by next to nothing, and Bi's in Bi₂Se₃ by over half."], "structure": {"cell": {"a": 7.375, "b": 7.463, "c": 10.745}, "sites": [["Cu", "4e", 0, 0.25, 0.6254], ["Zr", "4c", 0.25, 0.25, 0.25], ["Sn", "4a", 0, 0, 0], ["S", "8h", 0, 0.0061, 0.2482], ["S", "8i", 0.243, 0.25, 0.4882]], "relaxed_in": "r²SCAN", "starting_structure": "a calculated one from the Alexandria database"}, "values": {"sites": {"Sn": {"isomer_shift_mm_per_s": 2.48, "quadrupole_splitting_mm_per_s": -0.19, "Vzz_1e21_V_per_m2": 2.23, "asymmetry": 0.48, "Vzz_axis": "at 18° to its shortest bond (to S)"}}}, "ground_state": {"method": "r²SCAN", "program": "dft", "energy_above_hull_meV_per_atom": 51, "magnetic_order": "none"}, "notes_on_the_results": {"notes": ["By Löwdin's projections, Sn's valence shell holds 1.51 s and 1.83 p electrons, of which the p orbital along the axis of Vzz holds 0.61 electrons, and the two across it 0.61 each on average. These counts move charge from anions to cations, so they compare only between sites with like neighbours, and to about 0.03 electron. In our tests an imbalance of under 0.2 electron followed the gradient poorly. In a few test crystals an s electron was worth about +3.6 mm/s of shift, and a p electron −0.4."]}, "run_times": {"this_property": ["r²SCAN single point with electric field gradients, 2 runs (14 atoms): 9 s (300 k-points) and 19 s (9×9×9 k-mesh) on 16 vCPUs (AMD EPYC).", "r²SCAN single point (14 atoms, 300 k-points): 16 s on 16 vCPUs (AMD EPYC).", "Together these used 12 vCPU-minutes."]}}